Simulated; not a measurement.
{"formula": "SbAs2", "space_group": "C2/m", "property": "relaxed structure and formation energy", "method": {"name": "r²SCAN+rVV10", "program": "dft", "known_error": "On layered crystals in our tests, it missed measured formation enthalpies by 0.08 eV per atom and volumes by 1.9% on average. Its competing phases and elements may have used any of our builds. Put on one zero, their energies agreed within 0.13 meV per atom in nine of ten, but about one magnetic run in fifty ended in another state."}, "notes": ["The values with spin–orbit coupling rest on a further run, with no atom moved. All the others leave it out.", "The hull is built from a list of measured and predicted phases of these elements, in the same method. Most of those were relaxed by a learned potential and then loosely by DFT, which in a few left the potential's cell as it was.", "The states at the Fermi level are averaged over about 0.1 eV.", "A label such as As1 counts that element's sites, in the structure's order.", "The formation energy is relative to rhombohedral Sb and grey As.", "Our list of phases has no other structure of this formula, so none was compared."], "values": {"formation_energy_eV_per_atom": 0.035, "energy_above_hull_meV_per_atom": 43, "cohesive_energy_eV_per_atom": 2.94, "band_gap_eV": 0.0, "states_at_fermi_level_per_eV_per_atom": 0.07, "unenhanced_sommerfeld_coefficient_mJ_per_K2_per_mol_of_atoms": 0.16, "density_g_per_cm3": 6.03, "volume_Å3_per_atom": 24.93, "magnetic_order": "none", "formation_energy_with_spin_orbit_eV_per_atom": 0.036, "band_gap_with_spin_orbit_eV": 0.0, "states_at_fermi_level_with_spin_orbit_per_eV_per_atom": 0.07, "dimensions_of_bonding": 2, "is_polar": false, "nearest_neighbours_Å": {"As–As": 2.47, "Sb–As": 2.73}, "neighbours": {"Sb": "4 As (1 at 2.73, 1 at 3.20 and 2 at 3.28 Å) and 2 Sb at 2.84 Å [SbAs₄, all to one side, with angles of 72, 75, 101 and 171°; 2 more As at 3.83 Å]", "As1": "2 As at 2.56 Å and 2 Sb at 2.73 and 3.20 Å", "As2": "3 As (1 at 2.47 and 2 at 2.56 Å) and 2 Sb at 3.28 Å"}, "lowest_mixture_of_other_formulas": [{"formula": "SbAs", "space_group": "R3m", "share_of_atoms": 0.667, "formation_energy_eV_per_atom": -0.011, "structure_is_from": "the Materials Project"}, {"formula": "As", "share_of_atoms": 0.333}], "energy_above_that_mixture_meV_per_atom": 43}, "structure": {"cell": {"a": 13.32, "b": 3.976, "c": 5.908, "beta": 107.08}, "sites": [["Sb", "4i", 0.1703, 0, 0.4551], ["As", "4i", 0.1515, 0, 0.9024], ["As", "4i", 0.4757, 0, 0.1866]], "relaxed_in": "r²SCAN+rVV10", "before_relaxation": {"source": "a calculated one from the Alexandria database", "space_group": "C2/m", "cell": {"a": 13.467, "b": 4.015, "c": 5.996, "beta": 108.2}, "sites": [["Sb", "4i", 0.1695, 0, 0.4546], ["As", "4i", 0.1532, 0, 0.9009], ["As", "4i", 0.4764, 0, 0.188]]}}, "notes_on_the_results": {"notes": ["DFT reaches this structure both by itself and after a learned potential has taken the relaxation's first steps. No distortion of lower symmetry was looked for, except any that an order of spins or orbitals brings, so the crystal may be unstable against one.", "Through its 4 As, Sb shares corners with 4 Sb (Sb–As–Sb 75 to 171°).", "The strongest bonds, judged by their lengths, form layers, and the shortest contact between those is Sb–As at 3.20 Å. The longer bonds between the layers would make it count as three-dimensional if all were about 0.1 Å shorter, so calling it layered says little about how firmly the layers hold.", "No moments survive from a start with parallel spins.", "It has no gap, as the valence and conduction bands overlap, by at least 0.40 eV.", "With spin–orbit coupling it has no gap, as the valence and conduction bands overlap by at least 0.37 eV. Without it there is none, as they overlap by at least 0.40 eV. The two overlaps come from different k-points, so a change in them needn't all be the coupling's."]}, "run_times": {"relaxation_and_ground_state": ["The learned potential PET-MAD, first guess at the structure, which DFT may not use (6 atoms): 15 s on 4 vCPUs (AMD EPYC).", "r²SCAN+rVV10 single point, 4 runs (6 atoms): from 6 s (100 k-points, light settings) to 10 s (72 k-points, spin-polarised) on 4 vCPUs (AMD EPYC), summing to 35 s.", "r²SCAN+rVV10 relaxation, 4 runs (6 atoms): from 11 s (135 k-points, 10 steps) to 28 s (648 k-points, 9 steps) on 16 vCPUs (AMD EPYC), summing to 66 s.", "r²SCAN+rVV10 relaxation, 2 runs (6 atoms, 72 k-points, 6 steps): 11 to 13 s each on 4 vCPUs (AMD EPYC).", "r²SCAN+rVV10 single point with band energies, 3 runs (6 atoms, 336 k-points): from 7 s (bands at 52 k-points) to 16 s (bands at 1,519 k-points) on 16 vCPUs (AMD EPYC), summing to 34 s.", "r²SCAN+rVV10 single point with band energies (6 atoms, 336 k-points, bands at 15 k-points): 13 s on 4 vCPUs (AMD EPYC).", "r²SCAN+rVV10 single point with density of states (6 atoms, 135 k-points, 1,080-point k-mesh for the density of states): 6 s on 16 vCPUs (AMD EPYC).", "r²SCAN+rVV10+SOC single point with density of states (6 atoms, 135 k-points, 1,080-point k-mesh for the density of states): 20 s on 16 vCPUs (AMD EPYC).", "r²SCAN+rVV10+SOC single point with band energies (6 atoms, 135 k-points, bands at 12 k-points): 6 s on 16 vCPUs (AMD EPYC).", "Together these used 41 vCPU-minutes."]}}